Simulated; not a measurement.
{"formula": "MgGaON", "space_group": "Pca2_1", "property": "refractive index and optical absorption", "method": {"name": "r²SCAN by independent particles, moved to HSE06's gap, without excitons, local fields, phonons or spin–orbit coupling", "program": "dft", "known_error": "In our tests on 54 crystals with direct gaps over 1.2 eV, it missed the refractive index measured below the gap by 3% on average, while Abbe numbers were about a quarter too high, and absorption near the edge was often only half the measured."}, "notes": ["The onsets share the error of HSE06's gap. In our tests on 150 semiconductors to which it gave 1 to 4 eV, HSE06 missed the measured gap by 0.3 eV on average, and was up to about 1 eV too narrow in ionic ones.", "The remaining notes are on the crystal's structure and ground state.", "The gap in r²SCAN is typically 20 to 30% too narrow, by our tests."], "values": {"refractive_index_at_long_wavelengths": 1.95, "electronic_permittivity": 3.81, "refractive_index_at_589_nm": 2.0, "refractive_index_at_589_nm_by_polarisation": {"along a": 2.0, "along b": 1.97, "along c": 2.03}, "birefringence_at_long_wavelengths": 0.05, "birefringence_at_589_nm": 0.061, "abbe_number": 25, "onset_of_direct_absorption_at_1_per_μm_eV": 3.51, "onset_above_band_gap_eV": 0.07, "onset_of_direct_absorption_at_10_per_μm_eV": 4.43, "direct_absorption_at_589_nm_per_μm": 0, "efficiency_of_an_ideal_solar_cell_0.5_μm_thick_by_direct_absorption_percent": 1.2}, "structure": {"cell": {"a": 5.605, "b": 6.443, "c": 5.193}, "sites": [["Mg", "4a", 0.0857, 0.1283, 0], ["Ga", "4a", 0.0879, 0.6137, 0.007], ["O", "4a", 0.0744, 0.131, 0.6138], ["N", "4a", 0.0921, 0.6186, 0.6375]], "relaxed_in": "r²SCAN", "starting_structure": "a calculated one from the Open Quantum Materials Database"}, "ground_state": {"method": "r²SCAN", "program": "dft", "energy_above_hull_meV_per_atom": 131, "magnetic_order": "none"}, "notes_on_the_results": {"notes": ["Every transition is moved up by 0.80 eV, which makes the least direct gap 3.45 eV, as in HSE06. That is also its band gap, to within 0.02 eV.", "The transition across r²SCAN's least direct gap, at Γ, is allowed: its Kane energy 2|p|²/m is 2.66 eV, as a mean over polarisations (0.00 along a, 0.00 along b and 8.0 along c).", "Some polarisation reaches 1 per μm at 3.45 eV, and at 4.00 eV all of them do, a spread of 0.54 eV. By axis, it is first reached at 3.64 eV along a, 4.00 eV along b and 3.45 eV along c.", "Up to 10 eV, the mean ε₂, smoothed, has a peak of 5.0 at 8.9 eV."]}, "run_times": {"this_property": ["HSE06 single point with band energies (16 atoms, 54 k-points, bands at 3 k-points): 27 s on 16 vCPUs (AMD EPYC).", "r²SCAN single point with independent-particle optics, 2 runs (16 atoms, 96 k-points): 24 s (1 k-point for the optics, 25 empty bands) and 4.8 min (44 empty bands) on 4 vCPUs (AMD EPYC).", "Together these used 28 vCPU-minutes."]}}